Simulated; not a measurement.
{"formula": "Cs3Rb3VBr8", "space_group": "R-3m", "property": "refractive index and optical absorption", "method": {"name": "r²SCAN+U+rVV10 by independent particles, moved to HSE06's gap, without excitons, local fields, phonons or spin–orbit coupling", "program": "dft", "known_error": "We have no test on magnets, and in our tests on 54 other crystals with direct gaps over 1.2 eV, it missed the refractive index measured below the gap by 3% on average."}, "notes": ["In a magnet one shift for all transitions is crude, and those within an ion's own shell, which colour many such crystals, are missing.", "The onsets share the error of HSE06's gap. In our tests on 44 magnetic insulators of 3d metals, HSE06 missed the measured gap, mostly an edge of absorption, by 0.7 eV on average, and was usually too wide.", "The remaining notes are on the crystal's structure and ground state.", "In our tests on five chlorides and bromides, the gap in r²SCAN with a U was up to 1.5 eV too narrow.", "r²SCAN+U+rVV10 can choose the wrong magnetic order, or give one to a crystal that really has none."], "caution": "The crystal's structure or ground state is in some doubt; see the notes after the results.", "values": {"refractive_index_at_long_wavelengths": 1.61, "electronic_permittivity": 2.6, "refractive_index_at_589_nm": 1.64, "birefringence_at_long_wavelengths": 0.007, "birefringence_at_589_nm": 0.008, "abbe_number": 36, "onset_of_direct_absorption_at_1_per_μm_eV": 5.27, "onset_above_band_gap_eV": 1.74, "onset_of_direct_absorption_at_10_per_μm_eV": 5.7, "direct_absorption_at_589_nm_per_μm": 0, "efficiency_of_an_ideal_solar_cell_0.5_μm_thick_by_direct_absorption_percent": 0.0}, "structure": {"cell": {"a": 9.583, "c": 24.576}, "sites": [["Cs", "9d", 0.5, 0, 0.5], ["Rb", "9e", 0.5, 0, 0], ["V", "3a", 0, 0, 0], ["Br", "6c", 0, 0, 0.2557], ["Br", "18h", 0.1345, 0.8655, 0.0633]], "relaxed_in": "r²SCAN+U+rVV10 (U = 1 eV on V)", "starting_structure": "a calculated one from the Alexandria database"}, "ground_state": {"method": "r²SCAN+U+rVV10", "program": "dft", "energy_above_hull_meV_per_atom": 72, "magnetic_order": "ferromagnetic", "kind_of_order_is_decided_in_this_method": false}, "notes_on_the_results": {"notes": ["Every transition is moved up by 0.76 eV, which makes the least direct gap 3.62 eV, as in HSE06. The band gap in HSE06 is 3.54 eV, and without phonons nothing is absorbed between the two.", "The transition across r²SCAN+U+rVV10's least direct gap, at Γ, is forbidden or nearly so: its Kane energy 2|p|²/m is under 0.01 eV. The first transition at that point whose mean Kane energy is 1 eV or more lies 1.65 eV higher.", "Direct absorption that is under 1 per μm, but can still matter in a thick piece, begins at the least direct gap of 3.62 eV.", "The polarisations' onsets lie close together: their spread, from where one reaches 1 per μm to where all do, is 0.04 eV.", "Up to 11 eV, the mean ε₂, smoothed by 0.1 eV, has peaks of 0.95 at 5.9 eV, 2.4 at 7.1 eV, 3.5 at 8.5 eV and 3.2 at 10.0 eV.", "The remaining notes are on the crystal's structure and ground state.", "The magnetic order is undecided, since the lowest states are too close to rank with confidence. The spins lie 9.6 Å or more apart and hardly couple, so they would be paramagnetic at all but the lowest temperatures."]}, "run_times": {"this_property": ["HSE06 single point with band energies (15 atoms, 16 k-points, bands at 2 k-points, spin-polarised): 62 s on 16 vCPUs (Intel Xeon).", "r²SCAN+U+rVV10 single point with independent-particle optics (15 atoms, 4×4×4 k-mesh, 175 bands, k·p interpolation between the k-points, spin-polarised): 74 s on 16 vCPUs (Intel Xeon).", "r²SCAN+U+rVV10 single point with independent-particle optics (15 atoms, 4×4×4 k-mesh, 1 k-point for the optics, 46 empty bands, spin-polarised): 54 s on 16 vCPUs (Intel Xeon).", "Together these used 51 vCPU-minutes."]}}